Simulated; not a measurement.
{"formula": "Rb2K2BeP2", "space_group": "R-3m", "property": "spin–orbit splittings at the band edges", "method": {"name": "r²SCAN with spin–orbit coupling", "program": "dft", "known_error": "In our tests on 11 semiconductors with no atom heavier than tellurium, r²SCAN's split-off energies were typically 5% under the measured ones (in Carrier and Wei, arXiv:cond-mat/0403409), while its gaps are usually too narrow, and its spin splittings have had only one test against measurement (Sakano et al., arXiv:1205.3005)."}, "notes": ["The bands, and so the gap, were made self-consistent with spin–orbit coupling, with no atom moved.", "The crystal has an inversion, which with time reversal keeps every level twofold, so no band's spins are split.", "Coordinates of k are in the reciprocal axes of the conventional cell.", "The remaining notes are on the crystal's structure and ground state.", "The gap in r²SCAN+rVV10 is typically 20 to 30% too narrow, by our tests."], "structure": {"cell": {"a": 5.596, "c": 26.03}, "sites": [["Rb", "6c", 0, 0, 0.208], ["K", "6c", 0, 0, 0.3735], ["Be", "3a", 0, 0, 0], ["P", "6c", 0, 0, 0.0762]], "relaxed_in": "r²SCAN+rVV10", "starting_structure": "a calculated one, made by putting other elements into a structure from the Materials Project or the Crystallography Open Database and relaxing it with the learned potential PET-OMat"}, "values": {"r²SCAN_gap_without_the_coupling_eV": 1.39, "r²SCAN_gap_with_the_coupling_eV": 1.39, "valence_top_at": "zone-boundary point k = (0.5, 0, 0.5)", "conduction_bottom_at": "Γ", "valence_spin_splitting_meV": 0, "valence_spin_splitting_coefficient_α_eV_Å": 0, "conduction_spin_splitting_meV": 0, "conduction_spin_splitting_coefficient_α_eV_Å": 0}, "ground_state": {"method": "r²SCAN+rVV10", "program": "dft", "energy_above_hull_meV_per_atom": 1, "magnetic_order": "none"}, "notes_on_the_results": {"notes": ["Without the coupling, neither edge is a threefold level that lies clear of the other bands, so no split-off energy is given."]}, "run_times": {"this_property": ["r²SCAN single point, 2 runs (7 atoms): 7 s (49 k-points) and 10 s (196 k-points) on 4 vCPUs (AMD EPYC).", "r²SCAN single point with band energies, 2 runs (7 atoms, 49 k-points): 5 s (bands at 8 k-points) and 7 s (bands at 36 k-points) on 4 vCPUs (Intel Xeon).", "r²SCAN+SOC single point with band energies (7 atoms, 49 k-points, with a search for the band edges over many further k-points): 7 s on 16 vCPUs (AMD EPYC).", "Together these used 3.8 vCPU-minutes."]}}